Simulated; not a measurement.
{"formula": "CoNi6Cu2", "space_group": "P-6m2", "property": "relaxed structure and formation energy", "method": {"name": "r²SCAN", "program": "dft", "known_error": "On magnetic metals in our tests, it missed measured formation enthalpies by 0.08 eV per atom and volumes by 2% on average. Its competing phases and elements may have used any of our builds. Put on one zero, their energies agreed within 0.13 meV per atom in nine of ten, but about one magnetic run in fifty ended in another state."}, "notes": ["A learned potential took the relaxation's first steps, and DFT finished it. No distortion of lower symmetry was looked for, except any that an order of spins or orbitals brings, so the crystal may be unstable against one.", "The hull is built from a list of measured and predicted phases of these elements, in the same method. Most of those were relaxed by a learned potential and then loosely by DFT, which in a few left the potential's cell as it was.", "In our tests the cohesive energies of 22 transition metals missed by 0.4 eV per atom on average, and a compound carries its elements' errors in proportion.", "The states at the Fermi level are averaged over about 0.1 eV.", "A label such as Ni1 counts that element's sites, in the structure's order.", "The formation energy is relative to ferromagnetic fcc Co (lower in r²SCAN than its usual form), ferromagnetic fcc Ni and fcc Cu.", "Our list of phases has no other structure of this formula, so none was compared.", "r²SCAN puts the magnetic metals Cr, Fe and Co too low in energy beside many of their compounds, so one that has been made can seem unstable, most of all where that element is among its competing phases. In our tests, the formation energies of CoSb, Co₂P, Zr₂Co, HfCo₂, FeGe, FeSi and Cr₃Si lay about 0.1 to 0.2 eV per atom above measured ones, but those of Pt's alloys with Cr or Fe (CrPt₃, FePt, FePt₃ and Fe₃Pt) lay about as far below.", "r²SCAN can give a metal moments that are too large, or that the real one lacks, and can choose the wrong order."], "caution": "Some of these results are doubtful; see the notes after them.", "values": {"formation_energy_eV_per_atom": 0.085, "energy_above_hull_meV_per_atom": 91, "cohesive_energy_eV_per_atom": 4.41, "band_gap_eV": 0.0, "states_at_fermi_level_per_eV_per_atom": 0.93, "unenhanced_sommerfeld_coefficient_mJ_per_K2_per_mol_of_atoms": 2.18, "density_g_per_cm3": 9.16, "volume_Å3_per_atom": 10.84, "magnetic_order": "ferromagnetic", "kind_of_order_is_decided_in_this_method": false, "net_moment_μB_per_formula_unit": 5.82, "dimensions_of_bonding": 3, "is_polar": false, "nearest_neighbours_Å": {"Ni–Ni": 2.3, "Co–Ni": 2.46, "Cu–Cu": 2.46}, "neighbours": {"Co": "6 Ni at 2.46 Å and 6 Co at 2.46 Å [anticuboctahedron]", "Ni1": "9 Ni (6 at 2.46 and 3 at 2.47 Å) and 3 Cu at 2.51 Å [anticuboctahedron]", "Ni2": "7 Ni (1 at 2.30 and 6 at 2.46 Å) and 3 Cu at 2.51 Å", "Ni3": "3 Co at 2.46 Å and 9 Ni (6 at 2.46 and 3 at 2.47 Å) [anticuboctahedron]", "Cu": "6 Cu at 2.46 Å and 6 Ni at 2.51 Å [anticuboctahedron]"}, "lowest_mixture_of_other_formulas": [{"formula": "CoNi8", "space_group": "I4/mmm", "share_of_atoms": 0.714, "formation_energy_eV_per_atom": -0.007, "structure_is_from": "Alexandria"}, {"formula": "Cu", "share_of_atoms": 0.222}, {"formula": "CoNi", "space_group": "Pmma", "share_of_atoms": 0.064, "formation_energy_eV_per_atom": -0.024, "structure_is_from": "our own calculations"}], "energy_above_that_mixture_meV_per_atom": 91}, "structure": {"cell": {"a": 2.46, "c": 18.629}, "sites": [["Co", "1a", 0, 0, 0], ["Ni", "2g", 0, 0, 0.2159], ["Ni", "2g", 0, 0, 0.4384], ["Ni", "2h", "1/3", "2/3", 0.1076], ["Cu", "2h", "1/3", "2/3", 0.3273]], "relaxed_in": "r²SCAN", "before_relaxation": {"source": "a calculated one from the Alexandria database", "space_group": "P-6m2", "cell": {"a": 2.49, "c": 18.803}, "sites": [["Co", "1a", 0, 0, 0], ["Ni", "2g", 0, 0, 0.2153], ["Ni", "2g", 0, 0, 0.4383], ["Ni", "2h", "1/3", "2/3", 0.1067], ["Cu", "2h", "1/3", "2/3", 0.3269]]}}, "notes_on_the_results": {"notes": ["The magnetic order is undecided, since the lowest states are too close to rank with confidence."]}, "run_times": {"relaxation_and_ground_state": ["The learned potential PET-OMat, first guess at the structure, which DFT may not use (9 atoms): 10 s on 4 vCPUs (AMD EPYC).", "r²SCAN single point, 8 runs (9 atoms): from 39 s (768 k-points, light settings) to 1.8 min (1,200 k-points, spin-polarised) on 4 vCPUs (Intel Xeon), summing to 10 min.", "r²SCAN single point, 4 runs (spin-polarised): from 35 s (9 atoms, 1,600 k-points) to 55 s (18 atoms, 800 k-points) on 16 vCPUs, summing to 3.1 min.", "r²SCAN relaxation, 5 runs (spin-polarised): from 19 s (9 atoms, 1,200 k-points, 5 steps) to 72 s (18 atoms, 800 k-points, 5 steps) on 16 vCPUs, summing to 3.2 min.", "r²SCAN single point, 5 runs (spin-polarised, light settings): from 77 s to 4.9 min (both of those: 18 atoms, 384 k-points) on 16 vCPUs, summing to 16 min.", "r²SCAN single point (18 atoms, 512 k-points, spin-polarised, light settings): 13 min on 32 vCPUs (Intel Xeon).", "r²SCAN single point, with its SCF unconverged (18 atoms, 512 k-points, spin-polarised, light settings): 5.3 min on 16 vCPUs (AMD EPYC).", "r²SCAN single point with band energies (9 atoms, 1,600 k-points, bands at 234 k-points, spin-polarised): 32 s on 16 vCPUs (AMD EPYC).", "Together these used 15 vCPU-hours."]}}